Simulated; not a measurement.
{"formula": "Gd6NiTe2", "space_group": "P-62m", "property": "relaxed structure and formation energy", "method": {"name": "r²SCAN+rVV10", "program": "dft", "known_error": "On compounds with a large volume per atom in our tests, it missed measured formation enthalpies by 0.06 eV per atom and volumes by 1.7% on average. Its competing phases and elements may have used any of our builds. Put on one zero, their energies agreed within 0.13 meV per atom in nine of ten, but about one magnetic run in fifty ended in another state."}, "notes": ["A learned potential took the relaxation's first steps, and DFT finished it. No distortion of lower symmetry was looked for, except any that an order of spins or orbitals brings, so the crystal may be unstable against one.", "The values with spin–orbit coupling rest on a further run, with no atom moved and the spins started along c. All the others leave it out.", "The hull is built from a list of measured and predicted phases of these elements, in the same method. Most of those were relaxed by a learned potential and then loosely by DFT, which in a few left the potential's cell as it was.", "In our tests the cohesive energies of 22 transition metals missed by 0.4 eV per atom on average, and a compound carries its elements' errors in proportion.", "The states at the Fermi level are averaged over about 0.1 eV.", "A label such as Gd1 counts that element's sites, in the structure's order.", "Our list of phases has no other structure of this formula, so none was compared."], "caution": "Some of these results are doubtful; see the notes after them.", "structure": {"cell": {"a": 8.378, "c": 3.992}, "sites": [["Gd", "3f", 0.4085, 0, 0], ["Gd", "3g", 0.7637, 0, 0.5], ["Ni", "1a", 0, 0, 0], ["Te", "2d", "1/3", "2/3", 0.5]], "relaxed_in": "r²SCAN+rVV10", "before_relaxation": {"source": "a calculated one from the Open Quantum Materials Database", "space_group": "P-62m", "cell": {"a": 8.481, "c": 3.92}, "sites": [["Gd", "3f", 0.4063, 0, 0], ["Gd", "3g", 0.7606, 0, 0.5], ["Ni", "1a", 0, 0, 0], ["Te", "2d", "1/3", "2/3", 0.5]]}}, "values": {"formation_energy_eV_per_atom": -0.813, "energy_above_hull_meV_per_atom": 0, "cohesive_energy_eV_per_atom": 4.77, "band_gap_eV": 0.0, "states_at_fermi_level_per_eV_per_atom": 0.65, "unenhanced_sommerfeld_coefficient_mJ_per_K2_per_mol_of_atoms": 1.54, "density_g_per_cm3": 8.6, "volume_Å3_per_atom": 26.96, "magnetic_order": "ferromagnetic", "kind_of_order_is_decided_in_this_method": true, "net_moment_μB_per_formula_unit": 47.34, "formation_energy_with_spin_orbit_eV_per_atom": -0.811, "band_gap_with_spin_orbit_eV": 0.0, "states_at_fermi_level_with_spin_orbit_per_eV_per_atom": 0.63, "dimensions_of_bonding": 3, "is_polar": false, "nearest_neighbours_Å": {"Gd–Ni": 2.81, "Gd–Te": 3.23}, "neighbours": {"Gd1": "4 Te at 3.23 Å, 1 Ni at 3.42 Å and 6 Gd at 3.58 Å", "Gd2": "2 Ni at 2.81 Å (90° apart), 2 Te at 3.28 Å and 8 Gd (2 at 3.43 and 6 at 3.58 Å)", "Ni": "9 Gd (6 at 2.81 and 3 at 3.42 Å)", "Te": "9 Gd (6 at 3.23 and 3 at 3.28 Å)"}, "shortest_distances_of_other_pairs_Å": {"Ni–Ni": 3.99}, "lowest_mixture_of_other_formulas": [{"formula": "Gd5Ni2Te2", "space_group": "Cmcm", "share_of_atoms": 0.5, "formation_energy_eV_per_atom": -0.88, "structure_is_by_analogy": true}, {"formula": "Gd", "share_of_atoms": 0.278}, {"formula": "GdTe", "space_group": "P-6m2", "share_of_atoms": 0.222, "formation_energy_eV_per_atom": -1.622, "structure_is_from": "the Materials Project"}], "energy_above_that_mixture_meV_per_atom": -12}, "notes_on_the_results": {"notes": ["Through its 4 Te, Gd1 shares edges with 8 Gd, and corners with 16 Gd (Gd–Te–Gd 67 to 142°). Through its 2 Te, Gd2 shares edges with 2 Gd, and corners with 12 Gd (Gd–Te–Gd 67 to 142°). That count leaves out Ni.", "The formation energy is relative to ferromagnetic hcp Gd, ferromagnetic fcc Ni and trigonal Te.", "r²SCAN+rVV10 can choose the wrong magnetic order in a metal."]}, "run_times": {"relaxation_and_ground_state": ["r²SCAN+rVV10 single point, 3 runs (9 atoms, spin-polarised): from 34 s (54 k-points) to 60 s (250 k-points, light settings) on 4 vCPUs (AMD EPYC), summing to 2.4 min.", "r²SCAN+rVV10 single point, 8 runs (spin-polarised): from 20 s (9 atoms, 360 k-points, light settings) to 2.6 min (18 atoms, 180 k-points, light settings) on 16 vCPUs (AMD EPYC), summing to 9.1 min.", "r²SCAN+rVV10 relaxation, 4 runs (spin-polarised): from 59 s (9 atoms, 432 k-points, 5 steps) to 2.4 min (18 atoms, 84 k-points, 5 steps) on 16 vCPUs (AMD EPYC), summing to 6.2 min.", "r²SCAN+rVV10 single point, 2 runs (18 atoms, 5×5×5 k-mesh, spin-polarised, light settings): 61 s to 2.2 min each on 16 vCPUs (AMD EPYC).", "r²SCAN+rVV10 single point with band energies (9 atoms, 432 k-points, bands at 108 k-points, spin-polarised): 51 s on 16 vCPUs (AMD EPYC).", "r²SCAN+rVV10 single point with density of states (9 atoms, 128 k-points, 1,024-point k-mesh for the density of states, spin-polarised): 31 s on 16 vCPUs (AMD EPYC).", "r²SCAN+rVV10+SOC single point with density of states (9 atoms, 128 k-points, 1,024-point k-mesh for the density of states): 5.7 min on 16 vCPUs (AMD EPYC).", "Together these used 7.0 vCPU-hours."]}}